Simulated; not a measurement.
{"formula": "Li4SeO5", "space_group": "C2/c", "property": "point defect", "of": {"defect": "interstitial O"}, "method": {"name": "r²SCAN supercell at one k-point, searched from several starting structures in PBEsol, relaxed in VASP, given its energies by single points in our DFT code, corrected for its size, and set against HSE06's band edges", "program": "VASP 6.6.1 for the supercells' structures, with our DFT code for their energies, our DFT code for the band edges and the permittivity, and pydefect 0.10.1 for the correction", "known_error": "This sort of defect wasn't checked systematically, but donors' levels deeper than 0.1 eV were 0.4 eV from measured ones on average, and anion vacancies' 0.6 eV; formation energies were 0.5 eV off for Schottky and Frenkel pairs, nearly all in halides, and a like calculation of neutral oxygen vacancies was 0.8 eV off. All those tests but the oxygen vacancies' had VASP's energies for the supercells, and not our DFT code's. The cells weren't relaxed again in our DFT code, which would usually change the energies only slightly. A capture's relaxation and emission peak are more sensitive to that."}, "notes": ["Charges from +2 to −2 were calculated, in a supercell of 80 atoms whose images lie 9.7 Å apart. There, at one mean-value k-point, away from Γ, VASP relaxed 16 defect structures with PBEsol, and then, with r²SCAN, the best at each charge that the defect held. A relaxation stops, often at its first step in the second functional, once it is predicted to gain under 4 meV more in the first or 8 meV in the second, and that gain is counted. One that runs out of steps may have up to 50 meV left. The size correction (after Kumagai and Oba) uses a static permittivity of 5.8 to 12.8 by axis.", "The remaining notes are on the crystal's structure and ground state.", "The gap in r²SCAN is typically 20 to 30% too narrow, by our tests."], "caution": "Some of these results are doubtful; see the notes after them.", "structure": {"cell": {"a": 8.692, "b": 5.725, "c": 7.797, "beta": 98.22}, "sites": [["Li", "8f", 0.1063, 0.1717, 0.4432], ["Li", "8f", 0.1984, 0.3354, 0.1464], ["Se", "4e", 0, 0.6714, 0.25], ["O", "4e", 0, 0.3711, 0.25], ["O", "8f", 0.0889, 0.1785, 0.9265], ["O", "8f", 0.178, 0.3288, 0.6596]], "relaxed_in": "r²SCAN", "starting_structure": "a calculated one from the Materials Project"}, "values": {"host_band_gap_eV": 4.81, "stable_charges": [2, 1, 0, -2], "further_charges_may_be_stable": true, "transition_levels": [{"charges": "+2/+1", "above_valence_band_eV": 0.37, "below_conduction_band_eV": 4.44}, {"charges": "+1/0", "above_valence_band_eV": 1.58, "below_conduction_band_eV": 3.23}, {"charges": "0/-2", "above_valence_band_eV": 2.98, "below_conduction_band_eV": 1.83}], "formation_energy_with_fermi_level_at_valence_band_top_eV": {"+2": 0.85, "+1": 1.22, "0": 2.79, "-1": 5.8, "-2": 8.75}, "formation_energy_with_fermi_level_in_mid_gap_eV": 2.79, "growth_for_these_energies": {"favours_the_defect": "most", "chemical_potentials_from_elements_at_0_K_eV": {"O": -1.1}, "in_equilibrium_with": ["O₂ gas at 1000 K and 1 bar"]}, "opposite_growth": {"chemical_potentials_from_elements_at_0_K_eV": {"O": -1.18}, "in_equilibrium_with": ["solid Li₂SeO₃ (structure by analogy)", "solid Li₂O from the Materials Project"], "adds_to_formation_energy_eV": 0.08}, "unpaired_electrons": {"+2": 0, "+1": 1, "0": 0, "-2": 0}, "capture_of_a_carrier": {"charge_before": -2, "captures": "hole", "zero_phonon_line_eV": 2.95, "relaxation_energy_eV": null, "mean_phonon_energy_meV": null, "huang_rhys_factor": null, "classical_barrier_to_nonradiative_capture_eV": null, "emission_peak_if_radiative_eV": null, "emission_width_at_300_K_eV": null}}, "ground_state": {"method": "r²SCAN", "program": "our DFT code", "energy_above_hull_meV_per_atom": 0, "magnetic_order": "none"}, "notes_on_the_results": {"notes": ["Aligned by the mean electrostatic potential, HSE06's valence-band top lies 0.88 eV below r²SCAN's, and its conduction-band bottom 0.49 eV above r²SCAN's, whose gap is 3.44 eV with the supercell's settings. Unless it is said below, a deep level stays put while those edges move, so its depth changes by that edge's shift.", "The formation energies and levels are from single points in our DFT code with r²SCAN, at the same k-point, on the structures that VASP relaxed: the perfect cell's and the defect's at charges of +2, +1, 0, −1 and −2. The elements' energies are our DFT code's too, as the chemical potentials are. The structures, the spins, the orbitals that decide which states count and the relaxation that follows a capture are VASP's. So are r²SCAN's own gap and band edges above, and the energy by which the perfect crystal traps a carrier, which therefore compares only roughly with the energies here.", "The level (0/−2) takes more than one electron at once, but there the charge −1 lies 0.03 eV higher, so near that a negative U isn't shown.", "At a charge of −2, it has 1 Se at 1.74 Å and 2 Li at 1.80 to 1.94 Å, and one O atom has moved 1.1 Å away from it. At a charge of 0, it has 1 O at 1.44 Å. At a charge of +1, with one unpaired electron and 80% of the atoms' spin on two O, it has 1 O at 1.33 Å. At a charge of +2, it has 2 O at 1.47 Å.", "From its element at 0 K, whatever else that would form, it costs 1.10 eV less.", "At a charge of −2 the defect can capture a hole from the valence-band top, which frees 2.95 eV. The energy that the atoms then give to phonons is uncertain, since before they move the captured carrier may lie partly in a band, so it isn't given, and nor is what follows from it. Any error in HSE06's gap passes into these energies. This capture is at the level (−1/−2), 2.95 eV above the valence-band top and 1.85 eV below the conduction-band bottom. That isn't among the levels above, since the state at a charge of −1 misses being stable by 0.03 eV where it comes nearest. In that state, with one unpaired electron and 86% of the atoms' spin on two O, it has 1 Se at 1.77 Å, 2 Li at 1.83 to 2.18 Å and 1 O at 2.11 Å, and one O atom has moved 0.8 Å away from it. The hole is taken from its band's edge, though by this method it first traps itself in this crystal, by 0.94 eV, which would lower the zero-phonon line by as much.", "O₂ is taken as no richer than at 1000 K and 1 bar, and all else is at 0 K. With the Fermi level less than 0.43 eV below the conduction-band bottom its energy is below zero, so it would form until it had pushed the Fermi level back.", "The level (+2/+1) lies inside r²SCAN's own valence band, and would leave the gap if it moved with that edge to HSE06's. By this method, the last hole at a charge of +2 is bound hardly more deeply, if at all, than one that traps itself in the perfect crystal, which gains 0.94 eV with its self-interaction avoided. So it may belong or pass to the host, and that charge may not be stable. Each charge's spin was chosen at a k-point that splits degenerate levels, and in PBEsol unless another came close there, so a higher one may be the true one. Only its likeliest places were calculated, so a lower one may have been missed. Only the nearest neighbours are listed, so longer bonds may be left out. HSE06 often makes so wide a gap too narrow, by a few tenths of an eV or, in the widest, by over 2 eV, so levels may lie further from one edge or both than is given, and one just inside the true gap may be missed. The edges' error also passes into the formation energies of charged states, and of those with a shallow or localised carrier.", "The remaining notes are on the crystal's structure and ground state.", "Learned potentials relaxed some other structures of this formula and put them higher, and DFT didn't calculate them, so one may still be lower."]}, "run_times": {"this_property": ["Our DFT code, r²SCAN single point (20 atoms, 48 k-points): 14 s on 4 vCPUs (Intel Xeon Platinum 8175M).", "Our DFT code, HSE06 single point with band energies (20 atoms, 30 k-points, bands at 2 k-points): 23 s on 16 vCPUs (AMD EPYC).", "Our DFT code, r²SCAN single point with band energies (20 atoms, 108 k-points, bands at 4 k-points): 7 s on 4 vCPUs (AMD EPYC).", "Our DFT code, r²SCAN DFPT Γ-point phonons, permittivity and Born charges with their ground state (20 atoms, 48 k-points, further k-points of its own for the field's response): 25 s on 16 vCPUs (AMD EPYC).", "pydefect, finite-size charge corrections, 18 runs: 2 to 4 s each on 4 vCPUs, summing to 51 s.", "Our DFT code, r²SCAN single point, 6 runs (1 k-point): from 19 s (80 atoms) to 35 s (81 atoms, spin-polarised, charged cell) on 4 vCPUs (Intel Xeon), summing to 2.4 min.", "Its runs, timed or not, include those on the perfect crystal, and any on an element, but not those behind its hull of competing phases."]}}